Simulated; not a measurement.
{"formula": "Cd2Os(CN)6", "space_group": "P-31m", "property": "Bader charges", "method": {"name": "r²SCAN, with Bader's analysis of the density", "program": "our DFT code", "known_error": "In our tests on over 100 crystals, our DFT code's and VASP's mean charges of an element differed by 0.01 e in the median, and by about 0.3 e at most, in perchlorates, where our DFT code's match a calculation with all the electrons."}, "notes": ["A Bader charge is not an oxidation state: in a salt it's usually smaller, and in an alloy it also counts how the atoms share the space.", "Our own script averages the atoms' charges, and gives any maximum of the density on a bond between two like atoms of a non-metal or metalloid to those atoms.", "The values leave out spin–orbit coupling.", "The remaining notes are on the crystal's structure and ground state.", "The gap in r²SCAN is typically 20 to 30% too narrow, by our tests.", "With spin–orbit coupling a gap in r²SCAN is usually too narrow, so it needn't be nearer the real one than the gap without."], "structure": {"cell": {"a": 6.363, "c": 6.616}, "sites": [["Cd", "2c", "1/3", "2/3", 0], ["Os", "1b", 0, 0, 0.5], ["C", "6k", 0.2501, 0, 0.3153], ["N", "6k", 0.3864, 0, 0.1956]], "relaxed_in": "r²SCAN", "starting_structure": "a calculated one from the Open Quantum Materials Database"}, "values": {"mean_charges_e": {"Cd": 1.39, "Os": 1.28, "C": 0.85, "N": -1.53}, "mean_basin_volumes_Å3": {"Cd": 15.2, "Os": 14.2, "C": 11.1, "N": 19.0}}, "ground_state": {"method": "r²SCAN", "program": "our DFT code", "energy_above_hull_meV_per_atom": 114, "magnetic_order": "none"}, "notes_on_the_results": {"notes": ["The basins leave out 3% of the cell, where the density is under 0.001 electrons per bohr³."]}, "run_times": {"this_property": ["Our DFT code, r²SCAN single point with Bader charges (15 atoms, 192 k-points): 22 s on 4 vCPUs (AMD EPYC)."]}}